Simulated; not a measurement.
{"formula": "CrRh3", "space_group": "Pmmn", "property": "magnetocrystalline anisotropy and orbital moments", "method": {"name": "r²SCAN with spin–orbit coupling, in the projected form, by second variation, summed by tetrahedra", "program": "dft", "known_error": "On 20 ferromagnetic metals in our tests, given their measured structures and orders, it had the measured easy direction for 16 and the anisotropy constant within a factor of two for 10, but another order can reverse its sign. r²SCAN has no unique form for spins that can tilt. On 60 random magnets with small cells, in the DFT code but with smearing, older PAW data and coarser k-meshes, the spin–orbit part in its multicollinear form, which we trust less, differed from the projected form's by a median of 21%, and had the other sign for 6. In the projected form, second variation came within 10% of self-consistent runs for 56 of the 58 of those that had both."}, "notes": ["The anisotropy is for 0 K, and includes the dipolar energy. We haven't tested the orbital moments against measurements.", "An element's sites are numbered as they come in the structure.", "The remaining notes are on the crystal's structure and ground state.", "r²SCAN puts the magnetic metals Cr, Fe and Co too low in energy beside many of their compounds, so one that has been made can seem unstable, most of all where that element is among its competing phases.", "r²SCAN can give a metal moments that are too large, or that the real one lacks, and can choose the wrong order."], "values": {"anisotropy_constant_MJ_per_m3": 0.44, "anisotropy_energy_meV_per_magnetic_atom": 0.15, "easy_axis": "c", "hard_axis": "b", "direction_is_clear_of_the_k_point_error": true, "orbital_moments_μB": {"spins along c": {"Cr": 0.023, "Rh1": 0.039, "Rh2": 0.023}, "spins along a": {"Cr": 0.009, "Rh1": 0.044, "Rh2": 0.018}}}, "structure": {"origin_choice": 2, "cell": {"a": 4.292, "b": 5.392, "c": 4.682}, "sites": [["Cr", "2a", 0.25, 0.25, 0.1699], ["Rh", "2b", 0.25, 0.75, 0.165], ["Rh", "4e", 0.25, 0.0024, 0.6682]], "relaxed_in": "r²SCAN", "starting_structure": "a calculated one from the Alexandria database"}, "ground_state": {"method": "r²SCAN", "program": "dft", "energy_above_hull_meV_per_atom": 46, "magnetic_order": "antiferromagnetic"}, "notes_on_the_results": {"notes": ["In the calculated order, spins are parallel out to 4.29 Å, and opposed in all of the Cr–Cr pairs at 4.63 Å and in all at 4.68 Å. The real crystal's pattern can be another.", "Spin–orbit coupling is added to the collinear state by second variation. In r²SCAN the spin moments within atomic spheres are Cr ±2.62, Rh1 ±0.23, Rh2 ±0.16 μB.", "The easiest direction is c. Spins along a cost 0.150 meV per magnetic atom more, and along b, the hardest, 0.262. The barrier between the first two is K = 0.44 MJ/m³, to within about 0.06 from the k-points and how they are summed.", "In meV per magnetic atom, the energy along a less that along c is made of +0.215 from spin–orbit coupling in second variation with smearing, −0.042 from removing the smearing and −0.023 from the dipolar fields between the atoms (without a sample's shape). Half the change in each element's spin–orbit energy is Cr −0.125, Rh +0.333. That splits what two elements cause together equally between them, and would add up to the first part if second order were exact.", "Orbital moments are means over a site's atoms, projected on orthogonalised (Löwdin) atomic orbitals, in second variation, and positive where parallel to the atom's spin.", "The dipolar part is summed over the spin density of the run without spin–orbit coupling. It leaves out each atom's field on itself, taking an atom to be all the points that lie nearest to it.", "In its projected form, r²SCAN sees the spin density only along the direction that is being tested, so a tilt of the spins away from that direction has no exchange field.", "The finest k-mesh has 5,832 points. The directions' energies are summed on it by tetrahedra, which have no smearing but converge more slowly with the k-mesh. The density, the spin and orbital moments and the elements' shares have a Gaussian smearing of 0.1 eV. The PAW data and the cutoff, of 528 eV, are the defaults of the DFT code.", "The remaining notes are on the crystal's structure and ground state.", "The crystal lies 46 meV per atom above another structure of this formula, one from the Materials Project in space group Pm-3m."]}, "run_times": {"this_property": ["r²SCAN single point (16 atoms, 216 k-points, spin-polarised): 42 s on 8 vCPUs (Intel Xeon).", "NumPy and SciPy, dipolar sum over the spin density: 9 s on 8 vCPUs (Intel Xeon).", "r²SCAN single point with force-theorem magnetic anisotropy, continued from the converged state, 2 runs (16 atoms, 216 k-points, spin-polarised): 27 min (1,728-point k-mesh for the non-self-consistent bands) and 47 min (5,832-point k-mesh for the non-self-consistent bands) on 8 vCPUs (Intel Xeon).", "Together these used 9.9 vCPU-hours."]}}